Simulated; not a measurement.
{"formula": "Li12Mo5O17", "space_group": "P-1", "property": "electric field gradients and quadrupole couplings", "method": {"name": "r²SCAN+U (U = 2.7 eV on Mo)", "program": "dft", "known_error": "In our tests on 74 crystals, none a known magnet or with a U, 83 quadrupole couplings lay typically 10% from the measured ones, but small ones can be far off, and in four salts with nearly degenerate d orbitals Fe's Mössbauer splittings were mostly 1.6 to 3 times too large."}, "notes": ["The gradients are for atoms at rest. Vzz is the tensor's principal value of largest size. A coupling is the size of eQVzz/h, for the isotope's tabulated quadrupole moment Q (Stone, IAEA, INDC(NDS)-0833, 2021). A site's number counts its element's sites in the structure's order.", "The remaining notes are on the crystal's structure and ground state.", "The gap in r²SCAN+U may be too narrow, but a U on Mo or W can also open a gap in a crystal that is really a metal.", "r²SCAN+U can choose the wrong magnetic order, or give one to a crystal that really has none."], "caution": "Some of these results are doubtful; see the notes after them.", "structure": {"cell": {"a": 6.544, "b": 9.037, "c": 11.516, "alpha": 100.88, "beta": 96.71, "gamma": 107.34}, "sites": [["Li", "2i", 0.0178, 0.1639, 0.0725], ["Li", "2i", 0.0481, 0.6655, 0.5785], ["Li", "2i", 0.0941, 0.4768, 0.2135], ["Li", "2i", 0.1066, 0.9797, 0.7267], ["Li", "2i", 0.1675, 0.8064, 0.3717], ["Li", "2i", 0.2035, 0.6316, 0.0121], ["Li", "2i", 0.2947, 0.7734, 0.8216], ["Li", "2i", 0.3488, 0.6047, 0.4444], ["Li", "2i", 0.3813, 0.0991, 0.9618], ["Li", "2i", 0.4267, 0.9184, 0.5972], ["Li", "2i", 0.4326, 0.4181, 0.106], ["Li", "2i", 0.4702, 0.7311, 0.2519], ["Mo", "2i", 0.1663, 0.3174, 0.8795], ["Mo", "2i", 0.223, 0.1323, 0.5176], ["Mo", "2i", 0.2516, 0.4561, 0.6585], ["Mo", "2i", 0.2833, 0.9552, 0.1596], ["Mo", "2i", 0.3085, 0.2762, 0.3033], ["O", "2i", 0.0073, 0.2453, 0.2487], ["O", "2i", 0.0407, 0.0834, 0.8902], ["O", "2i", 0.0457, 0.5755, 0.3953], ["O", "2i", 0.1133, 0.9123, 0.5419], ["O", "2i", 0.1256, 0.3962, 0.0356], ["O", "2i", 0.1591, 0.7312, 0.1856], ["O", "2i", 0.193, 0.2346, 0.6946], ["O", "2i", 0.2265, 0.5304, 0.8394], ["O", "2i", 0.2373, 0.0423, 0.3367], ["O", "2i", 0.2795, 0.356, 0.4789], ["O", "2i", 0.2935, 0.8745, 0.9957], ["O", "2i", 0.3468, 0.182, 0.1356], ["O", "2i", 0.3619, 0.6797, 0.6358], ["O", "2i", 0.4153, 0.507, 0.2802], ["O", "2i", 0.4371, 0.0167, 0.78], ["O", "2i", 0.4458, 0.3279, 0.9203], ["O", "2i", 0.4789, 0.8343, 0.4289]], "relaxed_in": "r²SCAN+U (U = 2.7 eV on Mo)", "starting_structure": "a calculated one from the Materials Project"}, "values": {"sites": {"Li1": {"Vzz_1e21_V_per_m2": 0.067, "asymmetry": 0.5, "Vzz_axis": "towards a neighbouring O", "isotope": "7Li", "quadrupole_coupling_size_MHz": 0.065, "highest_NQR_line_MHz": 0.034}, "Li2": {"Vzz_1e21_V_per_m2": -0.1, "asymmetry": 0.8, "Vzz_axis": "towards a neighbouring O", "isotope": "7Li", "quadrupole_coupling_size_MHz": 0.097, "highest_NQR_line_MHz": 0.053}, "Li3": {"Vzz_1e21_V_per_m2": 0.064, "asymmetry": 0.44, "Vzz_axis": "towards a neighbouring O", "isotope": "7Li", "quadrupole_coupling_size_MHz": 0.062, "highest_NQR_line_MHz": 0.032}, "Li4": {"Vzz_1e21_V_per_m2": 0.062, "asymmetry": 0.41, "Vzz_axis": "towards a neighbouring O", "isotope": "7Li", "quadrupole_coupling_size_MHz": 0.06, "highest_NQR_line_MHz": 0.031}, "Li5": {"Vzz_1e21_V_per_m2": -0.029, "asymmetry": 0.29, "isotope": "7Li", "quadrupole_coupling_size_MHz": 0.028, "highest_NQR_line_MHz": 0.014}, "Li6": {"Vzz_1e21_V_per_m2": -0.065, "asymmetry": 0.33, "isotope": "7Li", "quadrupole_coupling_size_MHz": 0.063, "highest_NQR_line_MHz": 0.032}, "Li7": {"Vzz_1e21_V_per_m2": 0.107, "asymmetry": 0.86, "isotope": "7Li", "quadrupole_coupling_size_MHz": 0.103, "highest_NQR_line_MHz": 0.057}, "Li8": {"Vzz_1e21_V_per_m2": 0.075, "asymmetry": 0.19, "Vzz_axis": "at 80° to its shortest bond (to O)", "isotope": "7Li", "quadrupole_coupling_size_MHz": 0.072, "highest_NQR_line_MHz": 0.036}, "Li9": {"Vzz_1e21_V_per_m2": 0.058, "asymmetry": 0.76, "Vzz_axis": "towards a neighbouring O", "isotope": "7Li", "quadrupole_coupling_size_MHz": 0.056, "highest_NQR_line_MHz": 0.03}, "Li10": {"Vzz_1e21_V_per_m2": 0.078, "asymmetry": 0.92, "isotope": "7Li", "quadrupole_coupling_size_MHz": 0.076, "highest_NQR_line_MHz": 0.043}, "Li11": {"Vzz_1e21_V_per_m2": 0.123, "asymmetry": 0.8, "Vzz_axis": "at 89° to its shortest bond (to O)", "isotope": "7Li", "quadrupole_coupling_size_MHz": 0.119, "highest_NQR_line_MHz": 0.065}, "Li12": {"Vzz_1e21_V_per_m2": -0.057, "asymmetry": 0.41, "Vzz_axis": "towards a neighbouring O", "isotope": "7Li", "quadrupole_coupling_size_MHz": 0.055, "highest_NQR_line_MHz": 0.028}, "Mo1": {"Vzz_1e21_V_per_m2": 6.0, "asymmetry": 0.14, "isotope": "95Mo", "quadrupole_coupling_size_MHz": 3.19, "highest_NQR_line_MHz": 0.954}, "Mo2": {"Vzz_1e21_V_per_m2": 7.54, "asymmetry": 0.39, "isotope": "95Mo", "quadrupole_coupling_size_MHz": 4.01, "highest_NQR_line_MHz": 1.17}, "Mo3": {"Vzz_1e21_V_per_m2": 7.31, "asymmetry": 0.04, "isotope": "95Mo", "quadrupole_coupling_size_MHz": 3.89, "highest_NQR_line_MHz": 1.17}, "Mo4": {"Vzz_1e21_V_per_m2": -3.77, "asymmetry": 0.82, "isotope": "95Mo", "quadrupole_coupling_size_MHz": 2.0, "highest_NQR_line_MHz": 0.546}, "Mo5": {"Vzz_1e21_V_per_m2": 12.6, "asymmetry": 0.59, "isotope": "95Mo", "quadrupole_coupling_size_MHz": 6.73, "highest_NQR_line_MHz": 1.9}, "O1": {"Vzz_1e21_V_per_m2": -4.13, "asymmetry": 0.23, "isotope": "17O", "quadrupole_coupling_size_MHz": 2.56, "highest_NQR_line_MHz": 0.759}, "O2": {"Vzz_1e21_V_per_m2": -3.54, "asymmetry": 0.7, "isotope": "17O", "quadrupole_coupling_size_MHz": 2.19, "highest_NQR_line_MHz": 0.609}, "O3": {"Vzz_1e21_V_per_m2": -4.56, "asymmetry": 0.64, "isotope": "17O", "quadrupole_coupling_size_MHz": 2.82, "highest_NQR_line_MHz": 0.792}, "O4": {"Vzz_1e21_V_per_m2": -5.14, "asymmetry": 0.21, "isotope": "17O", "quadrupole_coupling_size_MHz": 3.18, "highest_NQR_line_MHz": 0.947}, "O5": {"Vzz_1e21_V_per_m2": -4.22, "asymmetry": 0.5, "isotope": "17O", "quadrupole_coupling_size_MHz": 2.61, "highest_NQR_line_MHz": 0.751}, "O6": {"Vzz_1e21_V_per_m2": -3.81, "asymmetry": 0.41, "isotope": "17O", "quadrupole_coupling_size_MHz": 2.36, "highest_NQR_line_MHz": 0.685}, "O7": {"Vzz_1e21_V_per_m2": -3.65, "asymmetry": 0.95, "isotope": "17O", "quadrupole_coupling_size_MHz": 2.26, "highest_NQR_line_MHz": 0.602}, "O8": {"Vzz_1e21_V_per_m2": 2.85, "asymmetry": 0.61, "isotope": "17O", "quadrupole_coupling_size_MHz": 1.76, "highest_NQR_line_MHz": 0.497}, "O9": {"Vzz_1e21_V_per_m2": -5.02, "asymmetry": 0.87, "isotope": "17O", "quadrupole_coupling_size_MHz": 3.11, "highest_NQR_line_MHz": 0.839}, "O10": {"Vzz_1e21_V_per_m2": 3.11, "asymmetry": 0.8, "isotope": "17O", "quadrupole_coupling_size_MHz": 1.93, "highest_NQR_line_MHz": 0.527}, "O11": {"Vzz_1e21_V_per_m2": -3.86, "asymmetry": 0.79, "isotope": "17O", "quadrupole_coupling_size_MHz": 2.39, "highest_NQR_line_MHz": 0.654}, "O12": {"Vzz_1e21_V_per_m2": 2.25, "asymmetry": 0.19, "isotope": "17O", "quadrupole_coupling_size_MHz": 1.39, "highest_NQR_line_MHz": 0.414}, "O13": {"Vzz_1e21_V_per_m2": -2.4, "asymmetry": 0.31, "isotope": "17O", "quadrupole_coupling_size_MHz": 1.49, "highest_NQR_line_MHz": 0.438}, "O14": {"Vzz_1e21_V_per_m2": 3.93, "asymmetry": 0.95, "isotope": "17O", "quadrupole_coupling_size_MHz": 2.43, "highest_NQR_line_MHz": 0.649}, "O15": {"Vzz_1e21_V_per_m2": 2.5, "asymmetry": 0.93, "isotope": "17O", "quadrupole_coupling_size_MHz": 1.55, "highest_NQR_line_MHz": 0.413}, "O16": {"Vzz_1e21_V_per_m2": 2.26, "asymmetry": 0.86, "isotope": "17O", "quadrupole_coupling_size_MHz": 1.4, "highest_NQR_line_MHz": 0.379}, "O17": {"Vzz_1e21_V_per_m2": -4.88, "asymmetry": 0.49, "isotope": "17O", "quadrupole_coupling_size_MHz": 3.02, "highest_NQR_line_MHz": 0.869}}}, "ground_state": {"method": "r²SCAN+U", "program": "dft", "energy_above_hull_meV_per_atom": 28, "magnetic_order": "ferrimagnetic", "kind_of_order_is_decided_in_this_method": false}, "notes_on_the_results": {"notes": ["The gradients are those of the magnetic state, whose order, uneven filling of the orbitals or slight distortion can give a site a gradient or an asymmetry that the structure's symmetry forbids. Where it makes a site's atoms differ, the largest is given. Vzz runs from +0.060 to +0.067 at Li1, from −0.100 to −0.096 at Li2, from +0.059 to +0.064 at Li3, from −0.029 to −0.022 at Li5, from −0.065 to −0.055 at Li6, from +0.096 to +0.107 at Li7, from +0.055 to +0.058 at Li9, from −0.077 to +0.078 at Li10, from +4.98 to +6.00 at Mo1, from +6.96 to +7.31 at Mo3, from −3.77 to −3.28 at Mo4, from −4.22 to −4.08 at O5, from −3.65 to +3.54 at O7, from +2.74 to +2.85 at O8, from +2.99 to +3.11 at O10 and from +2.13 to +2.26 at O16. An NQR line leaves out the hyperfine field of that order, which would split it.", "Where the asymmetry is near 1, Vzz's sign and axis say little.", "The remaining notes are on the crystal's structure and ground state.", "The magnetic order is undecided, since the lowest states are too close to rank with confidence.", "The gap depends on the order: in r²SCAN+U and on the same k-points, another state, with opposed spins and no net moment, has a gap that is 0.09 eV wider.", "In its magnetic order, a distortion shifts atoms by up to 0.02 Å, which is averaged out in the structure that is given.", "The electrons with a U may settle in several states, and this is the lowest that a search found in this cell.", "A U works against bonds between atoms of Mo or W, and favours moments in their place. In this crystal, atoms of Mo or W have moments, and their polyhedra share edges or faces. Not all such neighbours really bond. But if these do, their moments, their couplings and the gap may be false, and a form with shorter bonds may be more stable. An oxide may also seem much more stable than it is: of 36 with such moments, the U lowered the energy above the hull in 28, and by over 100 meV per atom in 11."]}, "run_times": {"this_property": ["r²SCAN+U single point with electric field gradients (68 atoms, 72 k-points, spin-polarised): 5.8 min on 16 vCPUs (AMD EPYC)."]}}